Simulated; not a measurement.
{"formula": "MgCo4In", "space_group": "F-43m", "property": "plasma frequency and Fermi velocity", "method": {"name": "r²SCAN", "program": "The DFT code and BoltzTraP2 26.3.1", "known_error": "In our tests on 28 metals, its plasma frequencies missed the measured ones by 13% in the median and were mostly too high, most of all in the magnets Fe and FeSn, at 1.7 and 2.6 times the measured."}, "notes": ["BoltzTraP2 interpolated the bands from 560 irreducible k-points. The sums over the Fermi surface are at 300 K, without spin–orbit coupling. The plasma frequency is Drude's, unscreened. All electrons are taken to have one mean free path λ, which isn't calculated. Correlations that make electrons heavier are left out.", "These are the figures of the magnetic order that is given, and can change much with that order.", "The remaining notes are on the crystal's structure and ground state.", "r²SCAN puts the magnetic metals Cr, Fe and Co too low in energy beside many of their compounds, so one that has been made can seem unstable, most of all where that element is among its competing phases.", "r²SCAN can give a metal moments that are too large, or that the real one lacks, and can choose the wrong order."], "values": {"plasma_frequency_eV": 6.41, "rms_fermi_velocity_1e5_m_per_s": 5.02, "resistivity_times_mean_free_path_1e-16_ohm_m2": 7.66, "spin_polarisation_of_current_percent": 56}, "structure": {"cell": {"a": 6.9}, "sites": [["Mg", "4a", 0, 0, 0], ["Co", "16e", 0.6256, 0.6256, 0.6256], ["In", "4c", 0.25, 0.25, 0.25]], "relaxed_in": "r²SCAN", "starting_structure": "a calculated one from the Alexandria database"}, "ground_state": {"method": "r²SCAN", "program": "dft", "energy_above_hull_meV_per_atom": 88, "magnetic_order": "ferromagnetic"}, "notes_on_the_results": {"notes": ["The mean plasma frequency is 5.67 eV for the majority spin and 3.00 eV for the minority spin, which add in squares. In these sums the two spins have 0.21 and 0.65 states per eV and atom, with root-mean-square velocities of 9.00 and 2.70 × 10⁵ m/s. With one relaxation time, the current's spin polarisation is 56%, in favour of the majority spin."]}, "run_times": {"this_property": ["r²SCAN single point with band energies, 2 runs (6 atoms, 10×10×10 k-mesh, spin-polarised): 19 s (bands at 45 k-points) and 26 s (bands at 104 k-points) on 4 vCPUs (AMD EPYC).", "r²SCAN single point with band energies, 5 runs (6 atoms, 10×10×10 k-mesh, spin-polarised): from 10 s (bands at 220 k-points) to 23 s (bands at 320 k-points) on 16 vCPUs (AMD EPYC), summing to 85 s.", "BoltzTraP2, band interpolation and Boltzmann transport, 4 runs (6 atoms, 15 bands): from 25 s (220 irreducible k-points) to 39 s (560 irreducible k-points) on 4 vCPUs (AMD EPYC), summing to 2.1 min.", "Together these used 34 vCPU-minutes."]}}